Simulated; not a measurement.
{"formula": "AlN", "space_group": "Fm-3m", "property": "lattice thermal conductivity", "of": {"temperature_K": 600}, "method": {"name": "the phonons' Boltzmann equation with three-phonon, four-phonon and isotope scattering, and wave-like tunnelling between branches, on forces from r²SCAN", "program": "The DFT code, phono3py 4.13 and FourPhonon 1.3, with our own scripts for the force constants", "known_error": "In our test of r²SCAN near 300 K on 44 crystals that are bonded in three dimensions, it lay typically 13% above single crystals' measured values and 50% above polycrystals', and one in ten was off by a factor of 2."}, "notes": ["The conductivity is a mean over directions, for the perfect lattice as it is at 0 K, whether or not that survives to this temperature.", "The force constants were fitted to the forces in 72 randomly displaced supercells, with Born charges found by perturbation theory with r²SCAN.", "The strongest bonds set the cubic forces' share, which says little of a loosely held atom.", "The carriers' medians are weighted by the heat that each mode carries, and that of the free path needn't be the product of the other two. These medians follow whichever modes still carry the heat, so more scattering can raise them.", "Branches are counted from the lowest at each wavevector.", "The phonons' mesh has 9,261 wavevectors, and a listed mode's share of the heat is that of all its equivalent wavevectors together. The modes nearest Γ also stand for the longer waves that the mesh misses, so their shares, and those of the lowest frequencies, depend on the mesh.", "Tunnelling between branches is in the conductivity, and is left out of the shares of the heat and of the medians.", "The grains' walls are taken to scatter every phonon.", "Wavevectors q are in the reciprocal axes of the conventional cell.", "The remaining notes are on the crystal's structure and ground state.", "A real form can lie above another if it is made at high pressure or temperature. DFT can also misrank two forms, as r²SCAN puts rutile above anatase, and hcp Co above bcc.", "The gap in r²SCAN is typically 20 to 30% too narrow, by our tests."], "caution": "The crystal's structure or ground state is in some doubt; see the notes after the results.", "structure": {"cell": {"a": 4.038}, "sites": [["Al", "4a", 0, 0, 0], ["N", "4b", 0.5, 0.5, 0.5]], "relaxed_in": "r²SCAN", "starting_structure": "a calculated one from the Materials Project"}, "values": {"conductivity_W_per_m_K": 31, "isotopically_pure_conductivity_W_per_m_K": 31, "conductivity_in_100_nm_grains_W_per_m_K": 21, "frequency_below_which_heat_is_carried_in_100_nm_grains_cm-1": {"50%": 332, "90%": 549}, "percent_of_heat_by_the_lowest_three_branches_in_100_nm_grains": 83, "lattice_thermal_diffusivity_mm2_per_s": 7.1, "isochoric_heat_capacity_MJ_per_m3_K": 4.43, "heat_carriers": {"median_free_path_nm": 19, "median_speed_km_per_s": 7.8, "median_lifetime_ps": 2.1, "percent_of_heat_capacity_that_carries_half_the_heat": 1.6}, "frequency_below_which_heat_is_carried_cm-1": {"50%": 259, "90%": 513}, "percent_of_heat_by_frequency_cm-1": {"0 to 100": 26, "100 to 200": 16, "200 to 300": 15, "300 to 400": 21, "400 to 500": 11, "500 to 600": 8, "over 600": 3}, "percent_of_heat_by_branch": {"1": 16, "2": 35, "3": 37, "4": 4, "5": 7, "6": 0}, "modes_that_carry_the_most_heat": [{"branch": 3, "at": "q = (1/21, 1/21, 1/21)", "equivalent_wavevectors": 8, "frequency_cm-1": 91, "speed_km_per_s": 13, "lifetime_ps": 39, "percent_of_heat": 8.7}, {"branch": 1, "at": "q = (2/21, 0, 0)", "equivalent_wavevectors": 6, "frequency_cm-1": 70, "speed_km_per_s": 8.7, "lifetime_ps": 65, "percent_of_heat": 4.4}, {"branch": 2, "at": "q = (2/21, 0, 0)", "equivalent_wavevectors": 6, "frequency_cm-1": 70, "speed_km_per_s": 8.7, "lifetime_ps": 65, "percent_of_heat": 4.4}, {"branch": 2, "at": "q = (2/21, 2/21, 0)", "equivalent_wavevectors": 12, "frequency_cm-1": 99, "speed_km_per_s": 8.7, "lifetime_ps": 32, "percent_of_heat": 3.6}, {"branch": 2, "at": "q = (1/7, 1/21, 1/21)", "equivalent_wavevectors": 24, "frequency_cm-1": 107, "speed_km_per_s": 8.0, "lifetime_ps": 16, "percent_of_heat": 2.6}, {"branch": 3, "at": "q = (1/7, 1/21, 1/21)", "equivalent_wavevectors": 24, "frequency_cm-1": 159, "speed_km_per_s": 12, "lifetime_ps": 4.9, "percent_of_heat": 2.0}, {"branch": 3, "at": "q = (2/21, 2/21, 0)", "equivalent_wavevectors": 12, "frequency_cm-1": 140, "speed_km_per_s": 12, "lifetime_ps": 7.8, "percent_of_heat": 1.7}, {"branch": 2, "at": "q = (4/21, 2/21, 0)", "equivalent_wavevectors": 24, "frequency_cm-1": 152, "speed_km_per_s": 8.0, "lifetime_ps": 9.6, "percent_of_heat": 1.5}], "heat_capacity_weighted_anharmonic_linewidth_percent_of_frequency": 2.1, "cubic_forces_at_classical_thermal_displacements_percent_of_harmonic": 14, "four_phonon_percent_of_heat_carrying_phonons_scattering": 12, "tunnelling_percent_of_conductivity": 2}, "ground_state": {"method": "r²SCAN", "program": "dft", "energy_above_hull_meV_per_atom": 169, "magnetic_order": "none"}, "notes_on_the_results": {"notes": ["The conductivity would be 15% higher without four-phonon scattering, and 1% lower in the relaxation-time approximation.", "Our own correction for the longest sound waves, which phono3py's mesh samples poorly, gives 10% of the conductivity.", "By the fitted force constants, the lowest optical mode at Γ is 466 cm⁻¹, with 66% of its kinetic energy on N and 34% on Al; and the lowest mode of the waves that double the cell, at L, is 305 cm⁻¹, moving the atoms mostly across the wavevector, with 100% of its kinetic energy on Al.", "A separate calculation of its harmonic spectrum, by frozen waves, found no imaginary mode at its own wavevectors.", "The remaining notes are on the crystal's structure and ground state.", "The crystal lies 169 meV per atom above another structure of this formula, a measured one (COD 9008860) in space group P6_3mc."]}, "run_times": {"this_property": ["Drawing of randomly displaced supercells: 1 s on 4 vCPUs (Intel Xeon).", "r²SCAN single point, 76 runs: from 5 s (22 atoms, 18 k-points) to 11 s (30 atoms, 32 k-points) on 4 vCPUs (AMD EPYC), summing to 8.4 min.", "r²SCAN DFPT permittivity and Born charges with their ground state (2 atoms, 8×8×8 k-mesh, further k-points of its own for the field's response): 5 s on 4 vCPUs (AMD EPYC).", "phono3py and FourPhonon, phonon Boltzmann transport with three-phonon scattering and randomly sampled four-phonon processes, after a fit of force constants to given forces (2 atoms, 9,261 three-phonon q-points): 90 s on 16 vCPUs (Intel Xeon).", "Together these used 58 vCPU-minutes."]}}